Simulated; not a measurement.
{"formula": "Ti2Nb", "space_group": "I4/mmm", "property": "altermagnetism and spin splitting", "method": {"name": "r²SCAN", "program": "dft", "known_error": "Its classing of a given order agreed with a second analysis for all 137 antiferromagnets in our tests, so it is as sure as the calculated order and structure."}, "notes": ["In the calculated order, spins are opposed in half of the Ti–Ti pairs at 2.91 Å and in all at 3.05 Å. The real crystal's pattern can be another.", "The remaining notes are on the crystal's structure and ground state.", "r²SCAN can give a metal moments that are too large, or that the real one lacks, and can choose the wrong order."], "values": {"is_altermagnet": false, "largest_spin_moment_within_a_sphere_μB": 0.88}, "structure": {"cell": {"a": 3.354, "c": 9.462}, "sites": [["Ti", "4e", 0, 0, 0.339], ["Nb", "2a", 0, 0, 0]], "relaxed_in": "r²SCAN", "starting_structure": "a calculated one from the Open Quantum Materials Database"}, "ground_state": {"method": "r²SCAN", "program": "dft", "energy_above_hull_meV_per_atom": 65, "magnetic_order": "antiferromagnetic"}, "notes_on_the_results": {"notes": ["It isn't an altermagnet, since a translation takes one spin's atoms to the other's, which makes the two spins' bands the same at every k-point. None of the orders that were searched is one."]}}